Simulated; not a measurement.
{"formula": "In4GeS3", "space_group": "I4/mmm", "property": "band gap", "method": {"name": "HSE06, without phonons or spin–orbit coupling, but for the values that name the coupling", "program": "dft", "known_error": "In our tests HSE06 closed several narrow gaps, of up to 0.3 eV, and an optical one of 0.75 eV. A zero can also be false where the real crystal has a lower symmetry."}, "notes": ["The calculation keeps the crystal's symmetry, so it could miss a gap that needs orbitals or charges to order, or atoms to pair."], "values": {"band_gap_eV": 0.0, "band_gap_with_spin_orbit_eV": 0.0}, "structure": {"cell": {"a": 5.624, "c": 11.201}, "sites": [["In", "4c", 0, 0.5, 0], ["In", "4e", 0, 0, 0.2476], ["Ge", "2a", 0, 0, 0], ["S", "2b", 0, 0, 0.5], ["S", "4d", 0, 0.5, 0.25]], "relaxed_in": "r²SCAN", "starting_structure": "a calculated one from the Alexandria database"}, "ground_state": {"method": "r²SCAN", "program": "dft", "energy_above_hull_meV_per_atom": 102, "band_gap_eV": 0.0, "magnetic_order": "none"}, "notes_on_the_results": {"notes": ["When HSE06 is made self-consistent with spin–orbit coupling, there is still no gap."]}, "run_times": {"this_property": ["HSE06 single point with band energies (8 atoms, 75 k-points, bands at 4 k-points): 53 s on 16 vCPUs (AMD EPYC).", "r²SCAN+SOC single point with band energies (8 atoms, 147 k-points, with a search for the band edges over many further k-points): 23 s on 16 vCPUs (AMD EPYC).", "HSE06+SOC single point with band energies (8 atoms, 75 k-points, bands at 3 k-points): 3.8 min on 16 vCPUs (AMD EPYC).", "Together these used 82 vCPU-minutes."]}}